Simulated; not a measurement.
{"formula": "ZrTe2", "space_group": "R-3m", "property": "band gap", "method": {"name": "HSE06, without phonons or spin–orbit coupling, but for the values that name the coupling", "program": "dft", "known_error": "In our tests HSE06 closed several narrow gaps, of up to 0.3 eV, and an optical one of 0.75 eV. A zero can also be false where the real crystal has a lower symmetry."}, "notes": ["The calculation keeps the crystal's symmetry, so it could miss a gap that needs orbitals or charges to order, or atoms to pair."], "structure": {"cell": {"a": 3.989, "c": 20.943}, "sites": [["Zr", "3a", 0, 0, 0], ["Te", "6c", 0, 0, 0.2487]], "relaxed_in": "r²SCAN+rVV10", "starting_structure": "a calculated one from the Alexandria database"}, "values": {"band_gap_eV": 0.0, "band_gap_with_spin_orbit_eV": 0.0}, "ground_state": {"method": "r²SCAN+rVV10", "program": "dft", "energy_above_hull_meV_per_atom": 15, "band_gap_eV": 0.0, "band_gap_with_spin_orbit_eV": 0.0, "magnetic_order": "none"}, "notes_on_the_results": {"notes": ["The valence and conduction bands overlap, by at least 0.32 eV.", "When HSE06 is made self-consistent with spin–orbit coupling, any gap is still under 0.05 eV.", "The remaining notes are on the crystal's structure and ground state.", "The crystal's relaxation began in space group C2/m with 3 atoms in the primitive cell, and ended within 0.03 Å of the higher symmetry of space group R-3m.", "The crystal lies 15 meV per atom above another structure of this formula, one from the Materials Project in space group P-3m1.", "Spin–orbit coupling takes the ground state's density of states at the Fermi level from 0.19 to 0.23 per eV per atom."]}, "run_times": {"this_property": ["HSE06 single point with band energies (3 atoms, 192 k-points, bands at 3 k-points): 56 s on 16 vCPUs (AMD EPYC).", "HSE06+SOC single point (3 atoms, 192 k-points): 2.8 min on 16 vCPUs (AMD EPYC).", "Together these used 59 vCPU-minutes."]}}